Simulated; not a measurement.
{"formula": "AgCuSnTe3", "space_group": "P2_1/m", "property": "surface energy and work function", "of": {"face": "(0 0 1)", "terminations": ["CuTe, with CuTe at 0.20 Å beneath it as cut", "Sn, with AgTe2 at 0.14 Å beneath it as cut"]}, "method": {"name": "r²SCAN+rVV10 on a slab", "program": "dft", "known_error": "In our r²SCAN tests, work functions were 0.2 eV too low on average and up to 0.7 (37 faces of 16 crystals), and five elements' mean surface energies within 21% of measurement; compounds' are untested."}, "notes": ["The surface stress is rough: in our test on one face of a metal, it went from 0.8 to 1.9 N/m with the mesh and the thickness.", "The cut breaks 2.8 Ag–Te (2.89 Å), 2.8 Cu–Sn (2.98 Å) and 2.8 Cu–Te (2.88 Å) bonds per nm², besides 2.8 Te–Te (3.43 Å) contacts, for the two new faces together.", "The slab's two sides differ, so its energy and stress are their means, and any pair of numbers is in the order of the terminations.", "The slab is bare and stoichiometric. A learned potential (PET-OMat) chose its cut and starting positions, from which r²SCAN+rVV10 relaxed it, with its middle held. A reconstruction may have been missed, and no other thickness was tried.", "The values leave out spin–orbit coupling."], "caution": "Some of these results are doubtful; see the notes after them.", "values": {"mean_surface_energy_J_per_m2": 0.29, "work_function_eV": [5.08, 4.59], "mean_tensile_surface_stress_averaged_over_directions_N_per_m": 0.3, "outer_atoms_move_out_from_slab_middle_A": [{"Cu": -0.22, "Te": -0.04}, {"Sn": -0.06}]}, "structure": {"cell": {"a": 8.3, "b": 4.295, "c": 8.791, "beta": 85.86}, "sites": [["Ag", "2e", 0.1413, 0.25, 0.3345], ["Cu", "2e", 0.5786, 0.25, 0.9912], ["Sn", "2e", 0.6427, 0.25, 0.3208], ["Te", "2e", 0.0969, 0.25, 0.6611], ["Te", "2e", 0.2484, 0.25, 1.0138], ["Te", "2e", 0.6167, 0.25, 0.6632]], "relaxed_in": "r²SCAN+rVV10", "starting_structure": "a calculated one from the Alexandria database", "slab": {"atoms": 24, "thickness_A": 17.5, "surface_cell": {"a": 4.29, "b": 8.3, "gamma": 90.0}}}, "ground_state": {"method": "r²SCAN+rVV10", "program": "dft", "energy_above_hull_meV_per_atom": 84, "magnetic_order": "none"}, "notes_on_the_results": {"notes": ["The atoms of so soft a crystal can stay where the learned potential left them, with forces under the limit, so the outer atoms' moves are unsure.", "Another cut of this face gives 0.38 J/m²."]}, "run_times": {"this_property": ["The learned potential PET-OMat, first guess at the structure, which DFT may not use (12 atoms): 10 s on 4 vCPUs (Intel Xeon).", "The learned potential PET-OMat, screening and relaxations of candidate slabs, 3 runs (at most 112 atoms): from 54 s (1 face) to 6.9 min (14 faces) on 16 vCPUs, summing to 9.2 min.", "r²SCAN+rVV10 relaxation in a fixed cell, 2 runs (24 atoms, 45 k-points, cell with vacuum): 6 s (11 steps) and 8 s (10 steps) on one H100 GPU.", "r²SCAN+rVV10 relaxation in a fixed cell (48 atoms, 25 k-points, cell with vacuum, 12 steps): 5.7 min on 16 vCPUs (AMD EPYC).", "r²SCAN+rVV10 single point, 2 runs (cell with vacuum): 5 s (24 atoms, 91 k-points) and 7 s (48 atoms, 49 k-points) on one H100 GPU.", "r²SCAN+rVV10 single point, 4 runs: from 30 s (12 atoms, 715 k-points) to 80 s (24 atoms, 392 k-points) on 16 vCPUs (AMD EPYC), summing to 3.3 min.", "r²SCAN+rVV10 relaxation in a fixed cell, 4 runs (24 atoms, cell with vacuum): from 61 s (45 k-points, 6 steps) to 2.6 min (36 k-points, 15 steps) on 16 vCPUs (AMD EPYC), summing to 6.8 min.", "r²SCAN+rVV10 single point, 5 runs: from 30 s (12 atoms, 728 k-points) to 53 s (24 atoms, 91 k-points, cell with vacuum) on 16 vCPUs (AMD EPYC), summing to 3.5 min.", "Together these used 7.6 vCPU-hours and 27 s of an H100.", "These runs were for 7 cuts of its faces together."]}}